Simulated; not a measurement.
{"series": "GaN with 4 B on cation sites, in a cell of 48 formula units, as a film", "what_changes": "the strain", "about": "These values are gathered from the members' own records, and the series may have further members that aren't given here. A pair of members is compared in the methods that have both. The methods disagree on it if two put it in opposite orders, each by more than any stated margin, and it's otherwise too close to tell if one is within that margin. Signs are counted likewise. A percentage is null where the mean size is within the margin. Agreement between methods doesn't show that they're right.", "quantities": [{"quantity": "the wurtzite phase's gap, in eV", "methods_and_checks": ["DFT, from structures that the learned potential PET-MAD proposed. Each semilocal functional has its own relaxations, and any other method is a single point on those of r²SCAN+rVV10. A film is a bulk cell, strained from its own composition's stress-free wurtzite phase. The gap counts a defect's level. The nearest checks against measurements follow. The HSE06 gap, against AlScN, AlBN, AlYN and ZnMgO films: 12% off on 13 values (mark 10%); the changes are 39% off; 7 of 8 go the right way. This missed our marks."], "members": [{"member": "-3%", "r²SCAN+rVV10": 2.64, "r²SCAN": 2.64, "PBEsol": 2.15, "LDA": 2.38, "HSE06": 3.58}, {"member": "-2%", "r²SCAN+rVV10": 2.64, "r²SCAN": 2.64, "PBEsol": 2.16, "LDA": 2.39, "HSE06": 3.57}, {"member": "-1%", "r²SCAN+rVV10": 2.62, "r²SCAN": 2.62, "PBEsol": 2.14, "LDA": 2.38, "HSE06": 3.54}, {"member": "0%", "r²SCAN+rVV10": 2.58, "r²SCAN": 2.58, "PBEsol": 2.1, "LDA": 2.34, "HSE06": 3.49}, {"member": "1%", "r²SCAN+rVV10": 2.5, "r²SCAN": 2.49, "PBEsol": 2.03, "LDA": 2.27, "HSE06": 3.39}, {"member": "2%", "r²SCAN+rVV10": 2.36, "r²SCAN": 2.35, "PBEsol": 1.9, "LDA": 2.14, "HSE06": 3.25}, {"member": "3%", "r²SCAN+rVV10": 2.22, "r²SCAN": 2.22, "PBEsol": 1.77, "LDA": 2.01, "HSE06": 3.11}], "agreement": {"margin": 0.03, "all methods": {"on_each_member's_sign": {"agree": 7, "disagree": 0}, "on_each_pair's_order": {"agree": 18, "disagree": 0, "too_close_to_tell": 3}}, "r²SCAN against r²SCAN+rVV10": {"on_each_member's_sign": {"agree": 7, "disagree": 0}, "on_each_pair's_order": {"agree": 18, "disagree": 0, "too_close_to_tell": 3}, "mean_difference": -0.00286, "mean_absolute_difference_as_percent_of_the_mean_size": 0.1, "mean_absolute_difference_in_changes_between_members_as_percent_of_their_mean_size": 2.6}, "PBEsol against r²SCAN+rVV10": {"on_each_member's_sign": {"agree": 7, "disagree": 0}, "on_each_pair's_order": {"agree": 18, "disagree": 0, "too_close_to_tell": 3}, "mean_difference": -0.473, "mean_absolute_difference_as_percent_of_the_mean_size": 18.8, "mean_absolute_difference_in_changes_between_members_as_percent_of_their_mean_size": 8.8}, "LDA against r²SCAN+rVV10": {"on_each_member's_sign": {"agree": 7, "disagree": 0}, "on_each_pair's_order": {"agree": 18, "disagree": 0, "too_close_to_tell": 3}, "mean_difference": -0.236, "mean_absolute_difference_as_percent_of_the_mean_size": 9.4, "mean_absolute_difference_in_changes_between_members_as_percent_of_their_mean_size": 11.3}, "HSE06 against r²SCAN+rVV10": {"on_each_member's_sign": {"agree": 7, "disagree": 0}, "on_each_pair's_order": {"agree": 18, "disagree": 0, "too_close_to_tell": 3}, "mean_difference": 0.91, "mean_absolute_difference_as_percent_of_the_mean_size": 36.3, "mean_absolute_difference_in_changes_between_members_as_percent_of_their_mean_size": 13.4}}}, {"quantity": "the barrier to uniform reversal by the layered hexagonal structure, in meV per formula unit", "methods_and_checks": ["DFT, from structures that the learned potential PET-MAD proposed. Each semilocal functional has its own relaxations, and any other method is a single point on those of r²SCAN+rVV10. A film is a bulk cell, strained from its own composition's stress-free wurtzite phase. A barrier is its top over the starting state, so it leaves out the larger climb from any lower structure on the way. Barriers have no measured values. The nearest checks against measurements follow, for r²SCAN+rVV10. The steepest slope of a uniform reversal's energy against its polarisation, in stress-free cells, against alloy films' coercive fields: 4.0 times as large on 9 values (mark 50%). This missed our marks. In clamped AlScN it's 6 times. Films switch by nuclei and moving walls. That slope's relative changes, against those of coercive fields: the changes are 39% off; 12 of 14 go the right way. This met our marks."], "members": [{"member": "-3%", "r²SCAN+rVV10": 567.5, "r²SCAN": 532.6, "PBEsol": 540.7, "LDA": 582.1, "HSE06": 530.4}, {"member": "-2%", "r²SCAN+rVV10": 555.7, "r²SCAN": 526.1, "PBEsol": 531.5, "LDA": 569.5, "HSE06": 530.3}, {"member": "-1%", "r²SCAN+rVV10": 522.4, "r²SCAN": 502.7, "PBEsol": 504.0, "LDA": 536.5, "HSE06": 509.3}, {"member": "0%", "r²SCAN+rVV10": 485.1, "r²SCAN": 470.6, "PBEsol": 469.1, "LDA": 497.8, "HSE06": 476.8}, {"member": "1%", "r²SCAN+rVV10": 449.5, "r²SCAN": 439.4, "PBEsol": 435.1, "LDA": 460.5, "HSE06": 444.8}, {"member": "2%", "r²SCAN+rVV10": 416.2, "r²SCAN": 409.8, "PBEsol": 403.1, "LDA": 425.5, "HSE06": 414.9}, {"member": "3%", "r²SCAN+rVV10": 384.6, "r²SCAN": 381.6, "PBEsol": 372.7, "LDA": 392.5, "HSE06": 386.5}], "agreement": {"margin": 2.0, "all methods": {"on_each_member's_sign": {"agree": 7, "disagree": 0}, "on_each_pair's_order": {"agree": 20, "disagree": 0, "too_close_to_tell": 1}}, "r²SCAN against r²SCAN+rVV10": {"on_each_member's_sign": {"agree": 7, "disagree": 0}, "on_each_pair's_order": {"agree": 21, "disagree": 0}, "mean_difference": -16.9, "mean_absolute_difference_as_percent_of_the_mean_size": 3.5, "mean_absolute_difference_in_changes_between_members_as_percent_of_their_mean_size": 16.8}, "PBEsol against r²SCAN+rVV10": {"on_each_member's_sign": {"agree": 7, "disagree": 0}, "on_each_pair's_order": {"agree": 21, "disagree": 0}, "mean_difference": -17.8, "mean_absolute_difference_as_percent_of_the_mean_size": 3.7, "mean_absolute_difference_in_changes_between_members_as_percent_of_their_mean_size": 7.9}, "LDA against r²SCAN+rVV10": {"on_each_member's_sign": {"agree": 7, "disagree": 0}, "on_each_pair's_order": {"agree": 21, "disagree": 0}, "mean_difference": 11.9, "mean_absolute_difference_as_percent_of_the_mean_size": 2.5, "mean_absolute_difference_in_changes_between_members_as_percent_of_their_mean_size": 3.6}, "HSE06 against r²SCAN+rVV10": {"on_each_member's_sign": {"agree": 7, "disagree": 0}, "on_each_pair's_order": {"agree": 20, "disagree": 0, "too_close_to_tell": 1}, "mean_difference": -12.6, "mean_absolute_difference_as_percent_of_the_mean_size": 2.7, "mean_absolute_difference_in_changes_between_members_as_percent_of_their_mean_size": 19.3}}}, {"quantity": "the barrier on the lowest free path found, in meV per formula unit", "methods_and_checks": ["DFT, from structures that the learned potential PET-MAD proposed. Each semilocal functional has its own relaxations, and any other method is a single point on those of r²SCAN+rVV10. A film is a bulk cell, strained from its own composition's stress-free wurtzite phase. A barrier is its top over the starting state, so it leaves out the larger climb from any lower structure on the way. On a free path the rows of atoms needn't reverse in step, so its barrier depends on the cell's size. The main method is r²SCAN+rVV10. The other methods have only the saddle that is highest in the main one. Barriers have no measured values. The nearest checks against measurements follow, for r²SCAN+rVV10. The steepest slope of a uniform reversal's energy against its polarisation, in stress-free cells, against alloy films' coercive fields: 4.0 times as large on 9 values (mark 50%). This missed our marks. In clamped AlScN it's 6 times. Films switch by nuclei and moving walls. That slope's relative changes, against those of coercive fields: the changes are 39% off; 12 of 14 go the right way. This met our marks."], "members": [{"member": "-3%", "r²SCAN+rVV10": 129.6, "r²SCAN": 121.3, "PBEsol": 124.2, "LDA": 134.3, "HSE06": 118.8}, {"member": "-2%", "r²SCAN+rVV10": 125.7, "r²SCAN": 117.8, "PBEsol": 120.6, "LDA": 130.2, "HSE06": 115.5}, {"member": "-1%", "r²SCAN+rVV10": 121.4, "r²SCAN": 114.0, "PBEsol": 116.4, "LDA": 125.6, "HSE06": 111.9}, {"member": "0%", "r²SCAN+rVV10": 117.4, "r²SCAN": 110.2, "PBEsol": 110.6, "LDA": 119.2, "HSE06": 107.0}, {"member": "1%", "r²SCAN+rVV10": 113.3, "r²SCAN": 106.9, "PBEsol": 108.2, "LDA": 115.9, "HSE06": 105.2}, {"member": "2%", "r²SCAN+rVV10": 106.3, "r²SCAN": 100.8, "PBEsol": 99.9, "LDA": 107.1, "HSE06": 98.5}, {"member": "3%", "r²SCAN+rVV10": 99.6, "r²SCAN": 94.6, "PBEsol": 93.2, "LDA": 99.9, "HSE06": 92.6}], "agreement": {"margin": 2.0, "all methods": {"on_each_member's_sign": {"agree": 7, "disagree": 0}, "on_each_pair's_order": {"agree": 20, "disagree": 0, "too_close_to_tell": 1}}, "r²SCAN against r²SCAN+rVV10": {"on_each_member's_sign": {"agree": 7, "disagree": 0}, "on_each_pair's_order": {"agree": 21, "disagree": 0}, "mean_difference": -6.81, "mean_absolute_difference_as_percent_of_the_mean_size": 5.9, "mean_absolute_difference_in_changes_between_members_as_percent_of_their_mean_size": 11.5}, "PBEsol against r²SCAN+rVV10": {"on_each_member's_sign": {"agree": 7, "disagree": 0}, "on_each_pair's_order": {"agree": 21, "disagree": 0}, "mean_difference": -5.74, "mean_absolute_difference_as_percent_of_the_mean_size": 4.9, "mean_absolute_difference_in_changes_between_members_as_percent_of_their_mean_size": 6.8}, "LDA against r²SCAN+rVV10": {"on_each_member's_sign": {"agree": 7, "disagree": 0}, "on_each_pair's_order": {"agree": 21, "disagree": 0}, "mean_difference": 2.7, "mean_absolute_difference_as_percent_of_the_mean_size": 2.3, "mean_absolute_difference_in_changes_between_members_as_percent_of_their_mean_size": 16.8}, "HSE06 against r²SCAN+rVV10": {"on_each_member's_sign": {"agree": 7, "disagree": 0}, "on_each_pair's_order": {"agree": 20, "disagree": 0, "too_close_to_tell": 1}, "mean_difference": -9.11, "mean_absolute_difference_as_percent_of_the_mean_size": 7.8, "mean_absolute_difference_in_changes_between_members_as_percent_of_their_mean_size": 13.7}}}, {"quantity": "the polarisation that reverses by the layered hexagonal structure, in μC/cm²", "methods_and_checks": ["DFT, from structures that the learned potential PET-MAD proposed. Each semilocal functional has its own relaxations, and any other method is a single point on those of r²SCAN+rVV10. A film is a bulk cell, strained from its own composition's stress-free wurtzite phase. The nearest checks against measurements follow, for r²SCAN+rVV10. The polarisation, against the remanent one of AlScN, AlBN, AlYN, AlGdN, GaScN and ZnMgO films: 7% off on 15 values (mark 10%); the changes are 37% off; 6 of 6 go the right way. This met our marks."], "members": [{"member": "-3%", "r²SCAN+rVV10": 150.8, "r²SCAN": 149.6, "PBEsol": 150.6, "LDA": 154.0}, {"member": "-2%", "r²SCAN+rVV10": 146.4, "r²SCAN": 145.4, "PBEsol": 146.1, "LDA": 149.4}, {"member": "-1%", "r²SCAN+rVV10": 142.2, "r²SCAN": 141.4, "PBEsol": 141.9, "LDA": 144.9}, {"member": "0%", "r²SCAN+rVV10": 138.3, "r²SCAN": 137.6, "PBEsol": 137.9, "LDA": 140.8}, {"member": "1%", "r²SCAN+rVV10": 134.6, "r²SCAN": 134.0, "PBEsol": 134.2, "LDA": 136.9}, {"member": "2%", "r²SCAN+rVV10": 131.1, "r²SCAN": 130.6, "PBEsol": 130.7, "LDA": 133.3}, {"member": "3%", "r²SCAN+rVV10": 127.8, "r²SCAN": 127.5, "PBEsol": 127.4, "LDA": 129.8}], "agreement": {"margin": 0.3, "all methods": {"on_each_member's_sign": {"agree": 7, "disagree": 0}, "on_each_pair's_order": {"agree": 21, "disagree": 0}}, "r²SCAN against r²SCAN+rVV10": {"on_each_member's_sign": {"agree": 7, "disagree": 0}, "on_each_pair's_order": {"agree": 21, "disagree": 0}, "mean_difference": -0.729, "mean_absolute_difference_as_percent_of_the_mean_size": 0.5, "mean_absolute_difference_in_changes_between_members_as_percent_of_their_mean_size": 3.6}, "PBEsol against r²SCAN+rVV10": {"on_each_member's_sign": {"agree": 7, "disagree": 0}, "on_each_pair's_order": {"agree": 21, "disagree": 0}, "mean_difference": -0.343, "mean_absolute_difference_as_percent_of_the_mean_size": 0.2, "mean_absolute_difference_in_changes_between_members_as_percent_of_their_mean_size": 0.8}, "LDA against r²SCAN+rVV10": {"on_each_member's_sign": {"agree": 7, "disagree": 0}, "on_each_pair's_order": {"agree": 21, "disagree": 0}, "mean_difference": 2.56, "mean_absolute_difference_as_percent_of_the_mean_size": 1.8, "mean_absolute_difference_in_changes_between_members_as_percent_of_their_mean_size": 5.2}}}]}